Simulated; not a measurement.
{"formula": "Ca3CuZn8", "space_group": "R3m", "property": "optical response and colour of a metal", "method": {"name": "r²SCAN", "program": "dft", "known_error": "In our tests on 21 metals, its reflectance near 633 nm missed the measured one by 4 percentage points in the median, but by 19 to 28 in copper, TiN and AuAl₂, and in an earlier test by 38 in VN."}, "notes": ["The spectrum is that of independent particles, without local fields or spin–orbit coupling. The free electrons' damping isn't calculated, but taken as 0.1 eV. The transitions between bands are smeared by 0.1 eV, and their lifetimes, which would smooth peaks and dips, are left out.", "A reflectance is a flat surface's at normal incidence, and the colour is that of its mirror reflection in daylight. They and ε are means over polarisations. The film is free-standing and has that mean ε, and the sunlight is AM1.5G. The sphere is far smaller than the wavelength, and a value for a range is a mean over photon energy.", "The lowest plasmon is taken as the first energy at which ε₁ rises through zero with an ε₂ under 2, or under 5 if that zero is sharp. The strongest peak of energy loss can lie far higher. Over 8 eV ε₁ often grazes zero, so the plasmon can be many eV wide, and another zero could have counted. Its energy hasn't been tested against measurement."], "values": {"unscreened_plasma_energy_of_free_electrons_eV": 4.67, "polarisation_of_plasmon_and_onset": "none, as they are those of the mean ε", "lowest_plasmon_eV": 11.85, "interband_onset_eV": null, "reflectance_percent": {"450 nm": 71, "550 nm": 70, "633 nm": 69, "650 nm": 70}, "permittivity_at_633_nm": {"ε1": -13, "ε2": 18}, "interband_ε2": {"0.5 eV": 113, "0.75 eV": 60, "1 eV": 49, "1.25 eV": 41, "1.5 eV": 27, "2 eV": 18, "3 eV": 7.9, "5 eV": 4.1}, "plasmonic_quality_−ε1/ε2_at_633_nm": 0.72, "colour_CIELAB": {"L*": 87, "a*": -1, "b*": -1, "C*": 1}, "sunlight_absorbed_by_an_opaque_piece_percent": 26, "daylight_through_a_10_nm_film_percent": 22, "width_of_hyperbolic_range_eV": 0.0, "absorption_of_a_small_sphere_in_water_um2_per_um3": {"400 to 700 nm": 15, "700 to 1350 nm": 3.2}, "mean_interband_ε2_from_800_to_2500_nm": 53}, "structure": {"cell": {"a": 5.36, "c": 26.108}, "sites": [["Ca", "3a", 0, 0, 0], ["Ca", "3a", 0, 0, 0.1272], ["Ca", "3a", 0, 0, 0.5103], ["Cu", "3a", 0, 0, 0.6393], ["Zn", "3a", 0, 0, 0.3147], ["Zn", "3a", 0, 0, 0.8167], ["Zn", "9b", 0.1668, 0.8332, 0.9008], ["Zn", "9b", 0.1685, 0.8315, 0.3962]], "relaxed_in": "r²SCAN", "starting_structure": "a calculated one from the Alexandria database"}, "ground_state": {"method": "r²SCAN", "program": "dft", "energy_above_hull_meV_per_atom": 112, "magnetic_order": "none"}, "notes_on_the_results": {"notes": ["The free electrons' plasma energy is 4.67 eV (4.6 across c and 4.8 along c). With the transitions between bands, the lowest plasmon lies at 11.85 eV, where the mean ε₁ rises through zero and ε₂, with the free electrons' part, is 0.60.", "The mean ε₂ of the transitions between bands is already over 1 at 0.3 eV, the lowest energy that is looked at, so no onset is given. A clear window, in which it stays under 1 just above the plasmon, is looked for only where the plasmon lies under 5 eV.", "The absorption of a small sphere of it in water has no strong, clear peak between 0.5 and 5 eV, but rises to 125 μm² per μm³ by 5 eV. The sphere's plasmon needs ε₁ near −3.5 and a small ε₂."]}, "run_times": {"this_property": ["r²SCAN single point with independent-particle optics (12 atoms, 256 k-points, 154 bands, k·p interpolation between the k-points): 2.6 min on 4 vCPUs (Intel Xeon)."]}}